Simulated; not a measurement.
{"material": "monolayer WS₂ on NiSi₂(111)", "family": "contacts to monolayer semiconductors", "design": {"channel": "WS2", "contact": "NiSi2", "face": null}, "system": "monolayer WS₂ on NiSi₂(111)", "channel": "WS₂", "contact": "NiSi₂", "contact_structure": "fluorite", "contact_face": "(111)", "method": "One unstrained sheet on a slab of the contact, relaxed in r²SCAN+rVV10 by our DFT code, with 0.1 eV of Gaussian smearing, from a structure that the learned potential PET-MAD had chosen and relaxed. The free sheet's HSE06 band edges, with spin–orbit shifts from r²SCAN in VASP, are placed by the electrostatic potential at the sheet's innermost atoms. The values are the cells' weighted mean.", "check_against_measurements": {"summary": "Against published spectra of 18 monolayers on clean conductors (such as those of Bruix et al.), hole barriers were 0.20 eV off (root mean square, and 0.64 at worst), and the change from one channel to another 0.13 eV off, while three monolayer transistors' electron barriers (Xing et al. and Liu et al.) were 0.16 to 0.63 eV under the calculated ones. The change from one contact to another is much less sure: in those spectra it was 0.23 eV off, no better than predicting no change (0.20), and in devices, mostly of thicker flakes that were calculated as one sheet, it was 0.34 eV off against 0.42, a gain that rests on one laboratory's series, with only 5 of 14 large calculated changes measured at half their size or more. One more measured contact gave no result, as its relaxation didn't settle. A later comparison, with one spectrum each of MoSSe, WSSe, PtTe₂, phosphorene, arsenene and PbI₂ (such as that of Sakano et al.), was worse: their hole barriers were 0.38 eV off (0.73 for phosphorene), and a change of channel 0.41 eV, against 0.73 for predicting none. Beyond those, only the dichalcogenides of Mo and W, PtSe₂, InSe and GaSe were compared. The other properties, the metallic compounds and most of the other contacts weren't.", "properties": {"electron barrier": {"bar": "missed, with an error of 0.23 eV in a change of contact in spectra, against 0.20 for predicting no change, though it met the bar in devices and, over all the spectra, for a change of channel", "least_change_taken_as_resolved": "0.45 eV"}, "hole barrier": {"bar": "missed, with an error of 0.23 eV in a change of contact in spectra, against 0.20 for predicting no change, though it met the bar in devices and, over all the spectra, for a change of channel", "least_change_taken_as_resolved": "0.45 eV"}}, "failed": {"a barrier's change between two contacts, against spectra": "an error in a change of 0.23 eV, against a bar of 0.40 and 0.20 for predicting no change, though it beat that against devices"}}, "limits": "This is an ideal, clean and static contact to an undoped sheet, unlike a metal that is evaporated straight onto one. The free sheet's edges are moved rigidly, which leaves out the contact's screening of the gap and the mixing of their states. Barriers read from transistors can be far lower. Only pure Fe, Co and Ni have spin, and no charge density wave is looked for, though a contact's free top layer can relax into one. The sheet can shift one thin slab's work function by up to about 0.3 eV.", "definitions": "The electron barrier is the sheet's conduction edge less the Fermi level, and the hole barrier the Fermi level less its valence edge. The spacing is between the two facing planes of atoms. The work of separation parts the two without letting either relax.", "free_sheet": {"structure": "2H", "lattice_A": [3.17, 3.17], "ionisation_energy_eV": 5.89, "electron_affinity_eV": 3.823}, "values": {"electron_barrier_eV": 0.773, "hole_barrier_eV": 1.293, "work_function_of_slab_underside_eV": 4.66, "vacuum_level_change_on_adding_sheet_eV": -0.049, "rigid_work_of_separation_J_per_m2": 0.35, "spacing_between_outer_planes_A": 3.168}, "cells": [{"contact_thickness": "9 planes", "contact_strains": [0.0022, 0.0022], "area_A2": 113.1, "weight": 0.5, "values": {"electron_barrier_eV": 0.749, "hole_barrier_eV": 1.317, "work_function_of_slab_underside_eV": 4.639, "vacuum_level_change_on_adding_sheet_eV": -0.052, "rigid_work_of_separation_J_per_m2": 0.348, "spacing_between_outer_planes_A": 3.175}, "largest_force_eV_per_A": 0.017, "structure_from_learned_potential": {"cell_A": [[-3.17, 10.98, 0.0], [-7.924, -8.235, 0.0], [0.0, 0.0, 27.902]], "symbols": ["W", "S", "S", "W", "S", "S", "W", "S", "S", "W", "S", "S", "W", "S", "S", "W", "S", "S", "W", "S", "S", "W", "S", "S", "W", "S", "S", "W", "S", "S", "W", "S", "S", "W", "S", "S", "W", "S", "S", "Si", "Si", "Si", "Si", "Si", "Si", "Si", "Si", "Si", "Ni", "Ni", "Ni", "Ni", "Ni", "Ni", "Ni", "Ni", "Ni", "Si", "Si", "Si", "Si", "Si", "Si", "Si", "Si", "Si", "Si", "Si", "Si", "Si", "Si", "Si", "Si", "Si", "Si", "Ni", "Ni", "Ni", "Ni", "Ni", "Ni", "Ni", "Ni", "Ni", "Si", "Si", "Si", "Si", "Si", "Si", "Si", "Si", "Si", "Si", "Si", "Si", "Si", "Si", "Si", "Si", "Si", "Si", "Ni", "Ni", "Ni", "Ni", "Ni", "Ni", "Ni", "Ni", "Ni", "Si", "Si", "Si", "Si", "Si", "Si", "Si", "Si", "Si"], "positions_A": [[-17.288, -2.627, 19.33], [-17.285, -0.793, 20.884], [-17.289, -0.803, 17.758], [-18.872, 0.116, 19.314], [-18.867, 1.945, 20.88], [-18.867, 1.947, 17.752], [-20.45, 2.861, 19.321], [-20.446, 4.687, 20.896], [-20.458, 4.699, 17.773], [-15.7, 0.114, 19.313], [-15.704, 1.942, 20.881], [-15.694, 1.943, 17.756], [-17.284, 2.86, 19.312], [-17.28, 4.693, 20.877], [-17.293, 4.688, 17.749], [-18.869, 5.609, 19.321], [-18.859, 7.442, 20.882], [-18.885, 7.441, 17.757], [-14.115, 2.856, 19.327], [-14.125, 4.694, 20.885], [-14.11, 4.675, 17.76], [-15.701, 5.604, 19.305], [-15.7, 7.437, 20.863], [-15.702, 7.43, 17.733], [-17.285, 8.352, 19.3], [-17.283, 10.175, 20.873], [-17.279, 10.191, 17.744], [-10.944, 2.86, 19.345], [-10.948, 4.697, 20.902], [-10.947, 4.683, 17.778], [-12.534, 5.602, 19.328], [-12.538, 7.442, 20.878], [-12.525, 7.42, 17.751], [-14.115, 8.348, 19.299], [-14.115, 10.171, 20.876], [-14.101, 10.187, 17.748], [-15.695, 11.093, 19.316], [-15.704, 12.916, 20.896], [-15.687, 12.93, 17.772], [-2.118, 7.322, 14.675], [-4.753, 4.578, 14.67], [-1.06, 3.672, 14.67], [-7.386, 1.83, 14.676], [-3.698, 0.919, 14.672], [-0.002, 0.0, 14.652], [-6.341, -1.827, 14.68], [-2.649, -2.751, 14.674], [-5.28, -5.489, 14.669], [-3.174, 3.058, 13.913], [-5.809, 0.302, 13.911], [-2.123, -0.617, 13.914], [-8.456, -2.432, 13.91], [-4.761, -3.359, 13.911], [-4.235, 6.705, 13.912], [-7.398, -6.096, 13.918], [-6.86, 3.961, 13.914], [-9.508, 1.215, 13.917], [-2.641, 5.19, 13.205], [-5.282, 2.434, 13.204], [-1.59, 1.525, 13.21], [-7.921, -0.302, 13.202], [-4.233, -1.224, 13.202], [-3.701, 8.844, 13.208], [-6.874, -3.959, 13.204], [-6.347, 6.1, 13.205], [-8.98, 3.355, 13.21], [-9.509, 1.22, 11.615], [-4.226, 6.71, 11.615], [-8.452, -2.44, 11.615], [-6.867, 3.965, 11.615], [-3.17, 3.05, 11.615], [-7.396, -6.1, 11.615], [-5.811, 0.305, 11.615], [-2.113, -0.61, 11.615], [-4.754, -3.355, 11.615], [-2.641, 5.185, 10.844], [-5.283, 2.44, 10.844], [-1.585, 1.525, 10.844], [-7.924, -0.305, 10.844], [-4.226, -1.22, 10.844], [-3.698, 8.845, 10.844], [-6.867, -3.965, 10.844], [-6.339, 6.1, 10.844], [-8.98, 3.355, 10.844], [-2.113, 7.32, 10.06], [-4.754, 4.575, 10.06], [-1.056, 3.66, 10.06], [-7.396, 1.83, 10.06], [-3.698, 0.915, 10.06], [0.0, 0.0, 10.06], [-6.339, -1.83, 10.06], [-2.641, -2.745, 10.06], [-5.283, -5.49, 10.06], [-8.98, 3.355, 8.478], [-3.698, 8.845, 8.478], [-7.924, -0.305, 8.478], [-6.339, 6.1, 8.478], [-2.641, 5.185, 8.478], [-6.867, -3.965, 8.478], [-5.283, 2.44, 8.478], [-1.585, 1.525, 8.478], [-4.226, -1.22, 8.478], [-2.113, 7.32, 7.756], [-4.754, 4.575, 7.756], [-1.056, 3.66, 7.756], [-7.396, 1.83, 7.756], [-3.698, 0.915, 7.756], [0.0, 0.0, 7.756], [-6.339, -1.83, 7.756], [-2.641, -2.745, 7.756], [-5.283, -5.49, 7.756], [-9.509, 1.22, 7.0], [-4.226, 6.71, 7.0], [-8.452, -2.44, 7.0], [-6.867, 3.965, 7.0], [-3.17, 3.05, 7.0], [-7.396, -6.1, 7.0], [-5.811, 0.305, 7.0], [-2.113, -0.61, 7.0], [-4.754, -3.355, 7.0]]}, "structure_after_dft": {"cell_A": [[-3.17, 10.98, 0.0], [-7.924, -8.235, 0.0], [0.0, 0.0, 27.902]], "symbols": ["W", "S", "S", "W", "S", "S", "W", "S", "S", "W", "S", "S", "W", "S", "S", "W", "S", "S", "W", "S", "S", "W", "S", "S", "W", "S", "S", "W", "S", "S", "W", "S", "S", "W", "S", "S", "W", "S", "S", "Si", "Si", "Si", "Si", "Si", "Si", "Si", "Si", "Si", "Ni", "Ni", "Ni", "Ni", "Ni", "Ni", "Ni", "Ni", "Ni", "Si", "Si", "Si", "Si", "Si", "Si", "Si", "Si", "Si", "Si", "Si", "Si", "Si", "Si", "Si", "Si", "Si", "Si", "Ni", "Ni", "Ni", "Ni", "Ni", "Ni", "Ni", "Ni", "Ni", "Si", "Si", "Si", "Si", "Si", "Si", "Si", "Si", "Si", "Si", "Si", "Si", "Si", "Si", "Si", "Si", "Si", "Si", "Ni", "Ni", "Ni", "Ni", "Ni", "Ni", "Ni", "Ni", "Ni", "Si", "Si", "Si", "Si", "Si", "Si", "Si", "Si", "Si"], "positions_A": [[-17.284, -2.628, 19.328], [-17.284, -0.792, 20.879], [-17.287, -0.805, 17.748], [-18.867, 0.121, 19.311], [-18.861, 1.95, 20.874], [-18.87, 1.954, 17.741], [-20.45, 2.867, 19.321], [-20.446, 4.691, 20.892], [-20.453, 4.7, 17.764], [-15.7, 0.115, 19.312], [-15.701, 1.945, 20.875], [-15.689, 1.944, 17.742], [-17.279, 2.862, 19.306], [-17.277, 4.685, 20.881], [-17.276, 4.699, 17.753], [-18.864, 5.606, 19.327], [-18.867, 7.436, 20.892], [-18.868, 7.436, 17.768], [-14.11, 2.861, 19.323], [-14.111, 4.69, 20.89], [-14.104, 4.692, 17.764], [-15.692, 5.606, 19.325], [-15.695, 7.436, 20.891], [-15.695, 7.438, 17.77], [-17.283, 8.35, 19.33], [-17.289, 10.184, 20.886], [-17.28, 10.176, 17.761], [-10.942, 2.863, 19.336], [-10.942, 4.695, 20.897], [-10.944, 4.69, 17.769], [-12.525, 5.609, 19.331], [-12.522, 7.445, 20.886], [-12.533, 7.437, 17.76], [-14.111, 8.356, 19.328], [-14.11, 10.186, 20.889], [-14.115, 10.188, 17.765], [-15.699, 11.098, 19.33], [-15.7, 12.927, 20.894], [-15.692, 12.926, 17.766], [-2.111, 7.314, 14.584], [-4.757, 4.574, 14.58], [-1.06, 3.661, 14.583], [-7.394, 1.828, 14.587], [-3.705, 0.913, 14.586], [-0.001, -0.003, 14.58], [-6.34, -1.829, 14.596], [-2.643, -2.747, 14.583], [-5.282, -5.485, 14.581], [-3.174, 3.052, 13.886], [-5.814, 0.303, 13.884], [-2.119, -0.61, 13.886], [-8.45, -2.442, 13.885], [-4.753, -3.352, 13.884], [-4.228, 6.707, 13.885], [-7.394, -6.098, 13.887], [-6.867, 3.964, 13.886], [-9.509, 1.213, 13.887], [-2.64, 5.184, 13.191], [-5.286, 2.436, 13.19], [-1.587, 1.524, 13.194], [-7.923, -0.308, 13.188], [-4.23, -1.22, 13.188], [-3.7, 8.844, 13.193], [-6.866, -3.963, 13.19], [-6.342, 6.1, 13.19], [-8.982, 3.352, 13.194], [-9.509, 1.22, 11.603], [-4.226, 6.71, 11.603], [-8.452, -2.44, 11.603], [-6.867, 3.965, 11.603], [-3.17, 3.05, 11.603], [-7.396, -6.1, 11.603], [-5.811, 0.305, 11.603], [-2.113, -0.61, 11.603], [-4.754, -3.355, 11.603], [-2.641, 5.185, 10.828], [-5.283, 2.44, 10.828], [-1.585, 1.525, 10.828], [-7.924, -0.305, 10.828], [-4.226, -1.22, 10.828], [-3.698, 8.845, 10.828], [-6.867, -3.965, 10.828], [-6.339, 6.1, 10.828], [-8.98, 3.355, 10.828], [-2.113, 7.32, 10.062], [-4.754, 4.575, 10.062], [-1.056, 3.66, 10.062], [-7.396, 1.83, 10.062], [-3.698, 0.915, 10.062], [0.0, 0.0, 10.062], [-6.339, -1.83, 10.062], [-2.641, -2.745, 10.062], [-5.283, -5.49, 10.062], [-8.98, 3.355, 8.474], [-3.698, 8.845, 8.474], [-7.924, -0.305, 8.474], [-6.339, 6.1, 8.474], [-2.641, 5.185, 8.474], [-6.867, -3.965, 8.474], [-5.283, 2.44, 8.474], [-1.585, 1.525, 8.474], [-4.226, -1.22, 8.474], [-2.113, 7.32, 7.775], [-4.754, 4.575, 7.775], [-1.056, 3.66, 7.775], [-7.396, 1.83, 7.775], [-3.698, 0.915, 7.775], [0.0, 0.0, 7.775], [-6.339, -1.83, 7.775], [-2.641, -2.745, 7.775], [-5.283, -5.49, 7.775], [-9.509, 1.22, 7.087], [-4.226, 6.71, 7.087], [-8.452, -2.44, 7.087], [-6.867, 3.965, 7.087], [-3.17, 3.05, 7.087], [-7.396, -6.1, 7.087], [-5.811, 0.305, 7.087], [-2.113, -0.61, 7.087], [-4.754, -3.355, 7.087]]}}, {"contact_thickness": "12 planes", "contact_strains": [0.0022, 0.0022], "area_A2": 113.1, "weight": 0.5, "values": {"electron_barrier_eV": 0.797, "hole_barrier_eV": 1.269, "work_function_of_slab_underside_eV": 4.681, "vacuum_level_change_on_adding_sheet_eV": -0.046, "rigid_work_of_separation_J_per_m2": 0.352, "spacing_between_outer_planes_A": 3.162}, "largest_force_eV_per_A": 0.009, "structure_from_learned_potential": {"cell_A": [[-3.17, 10.98, 0.0], [-7.924, -8.235, 0.0], [0.0, 0.0, 31.001]], "symbols": ["W", "S", "S", "W", "S", "S", "W", "S", "S", "W", "S", "S", "W", "S", "S", "W", "S", "S", "W", "S", "S", "W", "S", "S", "W", "S", "S", "W", "S", "S", "W", "S", "S", "W", "S", "S", "W", "S", "S", "Si", "Si", "Si", "Si", "Si", "Si", "Si", "Si", "Si", "Ni", "Ni", "Ni", "Ni", "Ni", "Ni", "Ni", "Ni", "Ni", "Si", "Si", "Si", "Si", "Si", "Si", "Si", "Si", "Si", "Si", "Si", "Si", "Si", "Si", "Si", "Si", "Si", "Si", "Ni", "Ni", "Ni", "Ni", "Ni", "Ni", "Ni", "Ni", "Ni", "Si", "Si", "Si", "Si", "Si", "Si", "Si", "Si", "Si", "Si", "Si", "Si", "Si", "Si", "Si", "Si", "Si", "Si", "Ni", "Ni", "Ni", "Ni", "Ni", "Ni", "Ni", "Ni", "Ni", "Si", "Si", "Si", "Si", "Si", "Si", "Si", "Si", "Si", "Si", "Si", "Si", "Si", "Si", "Si", "Si", "Si", "Si", "Ni", "Ni", "Ni", "Ni", "Ni", "Ni", "Ni", "Ni", "Ni", "Si", "Si", "Si", "Si", "Si", "Si", "Si", "Si", "Si"], "positions_A": [[-17.288, -2.627, 22.429], [-17.285, -0.793, 23.983], [-17.29, -0.804, 20.857], [-18.873, 0.115, 22.414], [-18.868, 1.944, 23.979], [-18.868, 1.946, 20.851], [-20.451, 2.86, 22.42], [-20.447, 4.687, 23.995], [-20.458, 4.698, 20.872], [-15.701, 0.114, 22.412], [-15.705, 1.942, 23.981], [-15.695, 1.943, 20.855], [-17.285, 2.86, 22.412], [-17.28, 4.692, 23.976], [-17.293, 4.688, 20.848], [-18.869, 5.608, 22.421], [-18.86, 7.441, 23.981], [-18.885, 7.44, 20.856], [-14.115, 2.856, 22.426], [-14.125, 4.693, 23.984], [-14.11, 4.675, 20.86], [-15.702, 5.603, 22.405], [-15.701, 7.437, 23.963], [-15.702, 7.43, 20.834], [-17.285, 8.352, 22.401], [-17.284, 10.174, 23.973], [-17.28, 10.19, 20.845], [-10.945, 2.86, 22.444], [-10.948, 4.696, 24.001], [-10.948, 4.682, 20.877], [-12.534, 5.602, 22.427], [-12.538, 7.441, 23.978], [-12.526, 7.42, 20.851], [-14.116, 8.348, 22.4], [-14.115, 10.171, 23.976], [-14.102, 10.187, 20.849], [-15.696, 11.093, 22.416], [-15.704, 12.916, 23.995], [-15.688, 12.93, 20.872], [-2.118, 7.322, 17.77], [-4.753, 4.578, 17.766], [-1.06, 3.671, 17.765], [-7.387, 1.83, 17.771], [-3.699, 0.918, 17.768], [-0.002, 0.0, 17.747], [-6.341, -1.827, 17.774], [-5.818, 8.229, 17.769], [-8.45, 5.491, 17.764], [-3.174, 3.057, 17.005], [-5.81, 0.302, 17.002], [-2.123, -0.616, 17.006], [-8.456, -2.433, 17.002], [-4.76, -3.359, 17.002], [-4.235, 6.705, 17.003], [-7.398, -6.096, 17.009], [-6.86, 3.961, 17.005], [-9.508, 1.215, 17.008], [-2.641, 5.19, 16.299], [-5.282, 2.434, 16.299], [-1.59, 1.525, 16.304], [-7.922, -0.302, 16.297], [-4.233, -1.224, 16.297], [-3.701, 8.844, 16.302], [-6.874, -3.96, 16.298], [-6.347, 6.1, 16.299], [-8.98, 3.355, 16.304], [-9.509, 1.22, 14.717], [-4.226, 6.71, 14.717], [-8.452, -2.44, 14.717], [-6.867, 3.965, 14.717], [-3.17, 3.05, 14.717], [-7.396, -6.1, 14.717], [-5.811, 0.305, 14.717], [-2.113, -0.61, 14.717], [-4.754, -3.355, 14.717], [-2.641, 5.185, 13.929], [-5.283, 2.44, 13.929], [-1.585, 1.525, 13.929], [-7.924, -0.305, 13.929], [-4.226, -1.22, 13.929], [-3.698, 8.845, 13.929], [-6.867, -3.965, 13.929], [-6.339, 6.1, 13.929], [-8.98, 3.355, 13.929], [-2.113, 7.32, 13.172], [-4.754, 4.575, 13.172], [-1.056, 3.66, 13.172], [-7.396, 1.83, 13.172], [-3.698, 0.915, 13.172], [0.0, 0.0, 13.172], [-6.339, -1.83, 13.172], [-5.811, 8.235, 13.172], [-8.452, 5.49, 13.172], [-8.98, 3.355, 11.605], [-3.698, 8.845, 11.605], [-7.924, -0.305, 11.605], [-6.339, 6.1, 11.605], [-2.641, 5.185, 11.605], [-6.867, -3.965, 11.605], [-5.283, 2.44, 11.605], [-1.585, 1.525, 11.605], [-4.226, -1.22, 11.605], [-2.113, 7.32, 10.854], [-4.754, 4.575, 10.854], [-1.056, 3.66, 10.854], [-7.396, 1.83, 10.854], [-3.698, 0.915, 10.854], [0.0, 0.0, 10.854], [-6.339, -1.83, 10.854], [-5.811, 8.235, 10.854], [-8.452, 5.49, 10.854], [-9.509, 1.22, 10.056], [-4.226, 6.71, 10.056], [-8.452, -2.44, 10.056], [-6.867, 3.965, 10.056], [-3.17, 3.05, 10.056], [-7.396, -6.1, 10.056], [-5.811, 0.305, 10.056], [-2.113, -0.61, 10.056], [-4.754, -3.355, 10.056], [-5.283, -5.49, 8.48], [-7.924, -8.235, 8.48], [-7.396, 1.83, 8.48], [-2.641, -2.745, 8.48], [-2.113, 7.32, 8.48], [-6.339, -1.83, 8.48], [-4.754, 4.575, 8.48], [-8.98, -4.575, 8.48], [-3.698, 0.915, 8.48], [-9.509, 1.22, 7.76], [-4.226, 6.71, 7.76], [-8.452, -2.44, 7.76], [-6.867, 3.965, 7.76], [-3.17, 3.05, 7.76], [-7.396, -6.1, 7.76], [-5.811, 0.305, 7.76], [-2.113, -0.61, 7.76], [-4.754, -3.355, 7.76], [-8.98, 3.355, 7.0], [-3.698, 8.845, 7.0], [-7.924, -0.305, 7.0], [-6.339, 6.1, 7.0], [-2.641, 5.185, 7.0], [-6.867, -3.965, 7.0], [-5.283, 2.44, 7.0], [-1.585, 1.525, 7.0], [-4.226, -1.22, 7.0]]}, "structure_after_dft": {"cell_A": [[-3.17, 10.98, 0.0], [-7.924, -8.235, 0.0], [0.0, 0.0, 31.001]], "symbols": ["W", "S", "S", "W", "S", "S", "W", "S", "S", "W", "S", "S", "W", "S", "S", "W", "S", "S", "W", "S", "S", "W", "S", "S", "W", "S", "S", "W", "S", "S", "W", "S", "S", "W", "S", "S", "W", "S", "S", "Si", "Si", "Si", "Si", "Si", "Si", "Si", "Si", "Si", "Ni", "Ni", "Ni", "Ni", "Ni", "Ni", "Ni", "Ni", "Ni", "Si", "Si", "Si", "Si", "Si", "Si", "Si", "Si", "Si", "Si", "Si", "Si", "Si", "Si", "Si", "Si", "Si", "Si", "Ni", "Ni", "Ni", "Ni", "Ni", "Ni", "Ni", "Ni", "Ni", "Si", "Si", "Si", "Si", "Si", "Si", "Si", "Si", "Si", "Si", "Si", "Si", "Si", "Si", "Si", "Si", "Si", "Si", "Ni", "Ni", "Ni", "Ni", "Ni", "Ni", "Ni", "Ni", "Ni", "Si", "Si", "Si", "Si", "Si", "Si", "Si", "Si", "Si", "Si", "Si", "Si", "Si", "Si", "Si", "Si", "Si", "Si", "Ni", "Ni", "Ni", "Ni", "Ni", "Ni", "Ni", "Ni", "Ni", "Si", "Si", "Si", "Si", "Si", "Si", "Si", "Si", "Si"], "positions_A": [[-17.285, -2.63, 22.439], [-17.286, -0.793, 23.99], [-17.289, -0.807, 20.858], [-18.869, 0.12, 22.422], [-18.862, 1.949, 23.984], [-18.872, 1.953, 20.852], [-20.452, 2.866, 22.432], [-20.448, 4.69, 24.003], [-20.455, 4.699, 20.875], [-15.701, 0.114, 22.423], [-15.703, 1.943, 23.986], [-15.69, 1.943, 20.853], [-17.28, 2.861, 22.417], [-17.278, 4.683, 23.993], [-17.276, 4.698, 20.864], [-18.866, 5.605, 22.438], [-18.869, 7.434, 24.004], [-18.869, 7.434, 20.879], [-14.112, 2.86, 22.434], [-14.112, 4.688, 24.002], [-14.105, 4.692, 20.876], [-15.693, 5.605, 22.438], [-15.696, 7.435, 24.004], [-15.697, 7.437, 20.883], [-17.284, 8.349, 22.442], [-17.291, 10.183, 23.998], [-17.281, 10.174, 20.873], [-10.944, 2.862, 22.447], [-10.943, 4.694, 24.008], [-10.946, 4.688, 20.88], [-12.526, 5.608, 22.443], [-12.523, 7.444, 23.998], [-12.536, 7.437, 20.871], [-14.113, 8.355, 22.441], [-14.111, 10.186, 24.001], [-14.117, 10.186, 20.877], [-15.701, 11.097, 22.442], [-15.702, 12.926, 24.005], [-15.694, 12.925, 20.877], [-2.11, 7.314, 17.708], [-4.757, 4.575, 17.702], [-1.06, 3.66, 17.708], [-7.395, 1.828, 17.712], [-3.705, 0.912, 17.712], [-0.0, -0.002, 17.708], [-6.339, -1.829, 17.72], [-5.811, 8.234, 17.707], [-8.451, 5.496, 17.707], [-3.173, 3.052, 16.988], [-5.815, 0.304, 16.987], [-2.119, -0.609, 16.988], [-8.449, -2.442, 16.987], [-4.752, -3.352, 16.987], [-4.227, 6.707, 16.988], [-7.393, -6.098, 16.988], [-6.866, 3.964, 16.988], [-9.509, 1.213, 16.988], [-2.639, 5.185, 16.292], [-5.285, 2.436, 16.291], [-1.586, 1.525, 16.296], [-7.923, -0.308, 16.289], [-4.23, -1.218, 16.29], [-3.7, 8.845, 16.294], [-6.865, -3.963, 16.291], [-6.341, 6.101, 16.292], [-8.981, 3.352, 16.296], [-9.509, 1.22, 14.709], [-4.226, 6.71, 14.709], [-8.452, -2.44, 14.709], [-6.867, 3.965, 14.709], [-3.17, 3.05, 14.709], [-7.396, -6.1, 14.709], [-5.811, 0.305, 14.709], [-2.113, -0.61, 14.709], [-4.754, -3.355, 14.709], [-2.641, 5.185, 13.927], [-5.283, 2.44, 13.927], [-1.585, 1.525, 13.927], [-7.924, -0.305, 13.927], [-4.226, -1.22, 13.927], [-3.698, 8.845, 13.927], [-6.867, -3.965, 13.927], [-6.339, 6.1, 13.927], [-8.98, 3.355, 13.927], [-2.113, 7.32, 13.152], [-4.754, 4.575, 13.152], [-1.056, 3.66, 13.152], [-7.396, 1.83, 13.152], [-3.698, 0.915, 13.152], [0.0, 0.0, 13.152], [-6.339, -1.83, 13.152], [-5.811, 8.235, 13.152], [-8.452, 5.49, 13.152], [-8.98, 3.355, 11.604], [-3.698, 8.845, 11.604], [-7.924, -0.305, 11.604], [-6.339, 6.1, 11.604], [-2.641, 5.185, 11.604], [-6.867, -3.965, 11.604], [-5.283, 2.44, 11.604], [-1.585, 1.525, 11.604], [-4.226, -1.22, 11.604], [-2.113, 7.32, 10.824], [-4.754, 4.575, 10.824], [-1.056, 3.66, 10.824], [-7.396, 1.83, 10.824], [-3.698, 0.915, 10.824], [0.0, 0.0, 10.824], [-6.339, -1.83, 10.824], [-5.811, 8.235, 10.824], [-8.452, 5.49, 10.824], [-9.509, 1.22, 10.05], [-4.226, 6.71, 10.05], [-8.452, -2.44, 10.05], [-6.867, 3.965, 10.05], [-3.17, 3.05, 10.05], [-7.396, -6.1, 10.05], [-5.811, 0.305, 10.05], [-2.113, -0.61, 10.05], [-4.754, -3.355, 10.05], [-5.283, -5.49, 8.466], [-7.924, -8.235, 8.466], [-7.396, 1.83, 8.466], [-2.641, -2.745, 8.466], [-2.113, 7.32, 8.466], [-6.339, -1.83, 8.466], [-4.754, 4.575, 8.466], [-8.98, -4.575, 8.466], [-3.698, 0.915, 8.466], [-9.509, 1.22, 7.767], [-4.226, 6.71, 7.767], [-8.452, -2.44, 7.767], [-6.867, 3.965, 7.767], [-3.17, 3.05, 7.767], [-7.396, -6.1, 7.767], [-5.811, 0.305, 7.767], [-2.113, -0.61, 7.767], [-4.754, -3.355, 7.767], [-8.98, 3.355, 7.056], [-3.698, 8.845, 7.056], [-7.924, -0.305, 7.056], [-6.339, 6.1, 7.056], [-2.641, 5.185, 7.056], [-6.867, -3.965, 7.056], [-5.283, 2.44, 7.056], [-1.585, 1.525, 7.056], [-4.226, -1.22, 7.056]]}}], "run_times": ["starting structure from the learned potential PET-MAD, 2 runs (120 to 147 atoms): 44 to 71 s each on 16 vCPUs (AMD EPYC, Intel Xeon).", "r²SCAN+rVV10 relaxation in our DFT code, 2 runs (120 to 147 atoms): 194 to 497 s each on 60 vCPUs (AMD EPYC).", "r²SCAN+rVV10 single point in our DFT code, 2 runs (120 to 147 atoms): 179 to 294 s each on 60 vCPUs (AMD EPYC).", "r²SCAN+rVV10 single points on the whole and its two parts in our DFT code, 2 runs (120 to 147 atoms): 135 to 185 s each on 60 vCPUs (AMD EPYC)."]}